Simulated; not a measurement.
{"molecule": "In(tBu)2", "what": "The cross section and rate for the ionisation of bis(tert-butyl)indium by electrons, with its polarisability, in the gas", "formula": "C8H18In", "ligands": {"tBu": "tert-butyl"}, "about": "Each species is calculated as one molecule in vacuum, in its lowest form found. Molecules are chosen to fill series, and some have never been made.", "series": ["The ions of M(tBu)2, in the gas", "The ions of InX2, in the gas", "The ions of InMe₂₋ₙ(tBu)ₙ, in the gas"], "method": {"structure": "The lowest form found of the neutral, a doublet, from starts that the learned potential OrbMol-v2 proposed. It was relaxed in ωB97X-D3(BJ), in PySCF.", "cross_section": "The binary-encounter-Bethe (BEB) model of Kim and Rudd (Phys. Rev. A 50, 3954), a formula with no fitted constant, on the binding and kinetic energies of Hartree–Fock orbitals from PySCF 2.15.1. Those are in def2-TZVP. The level with the largest share (100%) of the orbital that ωB97X-D3(BJ)'s ion lacks is moved to ωB97M-V's vertical ionisation energy, as is any that lies above that, and the others keep Hartree–Fock's energies, which are often too deep. The rates depend strongly on those levels, so they're rougher than the peak. It's the total over all the ions that a collision gives, but leaves out excitation followed by autoionisation. Orbitals of like energies are listed together. Atoms beyond Ne have that basis uncontracted, and SBKJC core potentials, after Huo and Kim (Chem. Phys. Lett. 319, 576). Ionisation from those cores is left out.", "on_G₀W₀'s_levels": "The same sum, on ωB97X-D3(BJ)'s orbitals in that basis, with their binding energies from PySCF's G₀W₀ (density-fitted, by analytic continuation), and with no level moved. Each estimates a band of the photoelectron spectrum, without spin–orbit coupling, though beyond about 20 eV a real band often breaks up into satellites. Levels that DFT puts deeper than 40 eV only keep DFT's energies, and are marked so. A level's make-up is Löwdin's, in the free atoms' orbitals. Each spin has levels of its own, which only roughly stand for the ion's multiplets.", "dipole_and_polarisability": "ωB97M-V without its VV10 term, in PySCF, with all electrons in x2c-TZVPPall and diffuse functions. The polarisability is the electronic part alone, from the dipole in small static fields."}, "checks_against_measurements": ["On 13 measured peak cross sections of main-group molecules (etchants, CO2 and halides of Si, Ga, Ge and Sn), BEB on Hartree–Fock's levels is off by a mean of 1.54 Å² (20.6%), and it misses the limits that were set beforehand (20% in values, 50% in their differences, and 85% of those with the right sign). Its mean signed error is -9.8%, and its largest is 3.71 Å². Its differences between related molecules are 38% off, and 10 of the 11 that are clearly not zero have the right sign. On those 13, BEB on G₀W₀'s levels is off by 22.7%, and misses the limits too. On 7 more (alcohols, oxides of nitrogen and C2H2), which are too few to judge, the two are off by 12.5% and 20.6%, or 16.1% and 19.5% with a rough value for SiMe4.", "The rates, and the cross sections away from the peak, aren't checked.", "On 240 measured photoelectron bands up to 20 eV, of 50 small closed-shell molecules with no metal (matched in order), G₀W₀ is off by a mean of 0.24 eV (1.6%) and at most 1.0 eV, which passes the limit of 3% that was set beforehand. On 58 measured first bands of closed shells, many with heavy atoms, G₀W₀ is off by a mean of 0.15 eV (1.3%) and at most 0.5 eV, which passes the limit of 3% that was set beforehand. Radicals' aren't checked.", "On 16 measured polarisabilities (of hydrides, halides, three metallocenes and OsO4), ωB97M-V is off by a mean of 0.31 Å³ (3.6%), which passes the limit of 6% that was set beforehand, as do its trends. It had no case like this one, so this counts as unchecked."], "vertical_ionisation_energy_eV": {"ωB97M-V": 6.29, "PBE0-D3(BJ)": 6.19, "r²SCAN-D4": 6.2, "B2GP-PLYP-D3(BJ)": 6.16}, "Hartree–Fock_orbitals_[binding_eV,kinetic_eV,electrons]": [[6.9, 22.7, 1, "moved to the ionisation energy"], [7.7, 32.6, 1], [8.8, 34.5, 1], [10.8, 26.9, 1], [11.8, 25.4, 1], [12.5, 34.5, 6], [12.7, 34.1, 2], [13.9, 28.2, 4], [14.4, 26.8, 8], [16.0, 25.9, 7], [16.3, 24.2, 3], [17.0, 21.9, 2], [19.7, 35.9, 3], [20.1, 35.2, 1], [25.1, 35.8, 8], [27.2, 119.1, 10], [29.2, 38.4, 4], [96.7, 89.6, 6], [144.0, 59.7, 2], [305.2, 435.9, 16]], "BEB_cross_section_Å²": {"8 eV": 0.464, "10 eV": 1.26, "12 eV": 2.1, "15 eV": 4.29, "20 eV": 9.79, "30 eV": 17.9, "50 eV": 24.7, "70 eV": 26.1, "100 eV": 25.3, "200 eV": 20.1, "500 eV": 11.8, "1000 eV": 7.2}, "its_peak": {"eV": 73, "Å²": 26.1}, "BEB_rate_coefficient_for_Maxwellian_electrons_m³_per_s": {"kT = 2 eV": {"value": 1.5e-15, "with_the_methods'_highest_and_lowest_ionisation_energies": [1.5e-15, 1.6e-15]}, "kT = 3 eV": {"value": 7.9e-15, "with_the_methods'_highest_and_lowest_ionisation_energies": [7.9e-15, 8.2e-15]}, "kT = 5 eV": {"value": 4e-14, "with_the_methods'_highest_and_lowest_ionisation_energies": [4e-14, 4.1e-14]}, "kT = 10 eV": {"value": 1.9e-13, "with_the_methods'_highest_and_lowest_ionisation_energies": [1.9e-13, 1.9e-13]}}, "on_G₀W₀'s_levels": {"G₀W₀_levels_[binding_eV,kinetic_eV,electrons,make-up]": [[6.5, 25.2, 1, "42% In 5p, 26% C 2p"], [7.5, 34.0, 1, "60% C 2p"], [8.1, 35.5, 1, "63% C 2p"], [10.5, 27.3, 1, "44% In 5s, 36% C 2p"], [11.2, 26.5, 1, "45% In 5s, 34% C 2p"], [11.6, 35.1, 6, "75% C 2p, 23% H 1s"], [11.7, 34.5, 2, "74% C 2p, 21% H 1s"], [13.0, 28.9, 4, "56% C 2p, 42% H 1s"], [13.5, 27.5, 8, "61% C 2p, 37% H 1s"], [14.8, 26.7, 6, "68% C 2p, 28% H 1s"], [15.1, 25.0, 4, "67% C 2p, 28% H 1s"], [15.7, 22.3, 2, "67% C 2p, 22% H 1s"], [17.7, 37.0, 4, "41% C 2p, 29% C 2s"], [22.1, 38.7, 8, "46% C 2s, 32% H 1s"], [23.4, 115.9, 8, "94% In 4d"], [23.7, 118.8, 2, "97% In 4d"], [24.9, 37.4, 4, "63% C 2s"], [84.4, 89.9, 6, "100% In 4p", "DFT's"], [127.5, 60.5, 2, "99% In 4s", "DFT's"], [279.3, 435.5, 16, "99% C 1s", "DFT's"]], "BEB_cross_section_Å²": {"8 eV": 0.41, "10 eV": 1.28, "12 eV": 2.3, "15 eV": 5.33, "20 eV": 11.9, "30 eV": 21.1, "50 eV": 28.3, "70 eV": 29.5, "100 eV": 28.4, "200 eV": 22.4, "500 eV": 13.1, "1000 eV": 7.95}, "its_peak": {"eV": 70, "Å²": 29.5}, "BEB_rate_coefficient_for_Maxwellian_electrons_m³_per_s": {"kT = 2 eV": 1.6e-15, "kT = 3 eV": 9e-15, "kT = 5 eV": 4.7e-14, "kT = 10 eV": 2.2e-13}, "agreement": "Its first level, at 6.45 eV, is 3% above ωB97M-V's vertical ionisation energy. Its peak is 13% above that on Hartree–Fock's levels, and its rate at kT = 3 eV is 14% above theirs."}, "in_ωB97M-V": {"dipole_moment_D": 0.26, "mean_polarisability_Å³": 23.8}, "atoms_in_ωB97X-D3(BJ)_Å": "In 0.000 0.000 0.000; C -0.587 -3.035 -0.480; C 0.301 -2.170 0.415; C 1.779 -2.470 0.143; C -0.029 -2.419 1.889; H -1.659 -2.833 -0.315; H -0.419 -4.111 -0.274; H -0.380 -2.866 -1.549; H 2.451 -1.863 0.773; H 2.007 -3.533 0.355; H 2.049 -2.288 -0.912; H -1.080 -2.181 2.126; H 0.609 -1.825 2.565; H 0.127 -3.485 2.149; C -0.264 1.455 2.664; C 0.736 1.472 1.504; C 0.829 2.876 0.906; C 2.115 1.008 1.984; H 0.056 2.151 3.466; H -1.271 1.774 2.345; H -0.357 0.456 3.123; H 1.183 3.602 1.666; H 1.535 2.917 0.060; H -0.148 3.231 0.540; H 2.852 0.977 1.164; H 2.081 0.006 2.443; H 2.514 1.703 2.751", "run_times": ["ωB97X-D3(BJ) relaxations of a neutral species, with its vibrations, and its single points in four functionals and with spin–orbit coupling, and its ions at that structure, its Hartree–Fock orbitals and its dipole in small fields, in PySCF (27 atoms): 1,540 s on 16 vCPUs (AMD EPYC).", "ωB97X-D3(BJ) single points of a neutral and its cation, with the neutral's Hartree–Fock orbitals and G0W0 levels, in PySCF (27 atoms): 376 s on 16 vCPUs (AMD EPYC)."]}